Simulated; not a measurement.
{"formula": "YAcFe2O6", "space_group": "Cm", "property": "relaxed structure and formation energy", "method": {"name": "r²SCAN+U (U = 2.5 eV on Fe)", "program": "dft", "known_error": "On oxides and halides with a U in our tests, it missed measured formation enthalpies by 0.03 eV per atom and volumes by 1% on average."}, "notes": ["A learned potential took the relaxation's first steps, and DFT finished it. No distortion of lower symmetry was looked for, except any that an order of spins or orbitals brings, so the crystal may be unstable against one.", "The values with spin–orbit coupling rest on a further run, with no atom moved and the spins started along c. All the others leave it out.", "The hull is built from a list of measured and predicted phases of these elements, in the same method. Most of those were relaxed by a learned potential and then loosely by DFT, which in a few left the potential's cell as it was.", "The energies of the metals with a U, and of O₂, F₂ and Cl₂, each have a shift that is fitted to measured formation enthalpies.", "A label such as O1 counts that element's sites, in the structure's order.", "The formation energy is relative to hcp Y (ferromagnetic in r²SCAN, unlike the real metal; the moments lower that metal by about 40 meV per Y atom), Fe's fitted energy, fcc Ac and O₂'s fitted energy.", "Our list of phases has no other structure of this formula, so none was compared.", "Actinium has no stable isotope, so this crystal is radioactive.", "In our tests on oxides, the gap in r²SCAN with a U missed measured ones by 0.5 eV on average, and was about as often too wide as too narrow.", "r²SCAN+U can choose the wrong magnetic order, or give one to a crystal that really has none."], "values": {"formation_energy_eV_per_atom": -2.813, "energy_above_hull_meV_per_atom": 47, "band_gap_eV": 2.64, "gap_is_direct": false, "least_direct_gap_eV": 2.65, "density_g_per_cm3": 7.19, "volume_Å3_per_atom": 12.1, "magnetic_order": "antiferromagnetic", "kind_of_order_is_decided_in_this_method": true, "net_moment_μB_per_formula_unit": 0.0, "formation_energy_with_spin_orbit_eV_per_atom": -2.811, "band_gap_with_spin_orbit_eV": 2.63, "dimensions_of_bonding": 3, "is_polar": true, "nearest_neighbours_Å": {"Fe–O": 1.99, "Y–O": 2.28, "Ac–O": 2.44}, "neighbours": {"Y": "6 O at 2.28 to 2.47 Å [6 more O at 3.19 to 3.27 Å]", "Fe": "6 O (2 at 1.99, 2 at 2.00 and 2 at 2.06 Å) [FeO₆ octahedron, angles 80 to 96°]", "Ac": "11 O at 2.44 to 3.02 Å [1 more O at 3.14 Å]", "O1 and O4": "2 Fe at 1.99 to 2.06 Å (145 to 159° apart), 1 Y at 2.28 to 2.32 Å and 2 Ac at 2.64 to 2.95 Å", "O2": "2 Fe at 2.00 Å (154° apart), 1 Ac at 2.44 Å and 1 Y at 2.47 Å", "O3": "2 Fe at 1.99 and 2.06 Å (153° apart), 1 Y at 2.36 Å and 2 Ac at 2.59 and 3.02 Å"}, "shortest_distances_of_other_pairs_Å": {"Y–Fe": 3.3, "Fe–Ac": 3.38, "Y–Ac": 3.75, "Fe–Fe": 3.9}, "lowest_mixture_of_other_formulas": [{"formula": "AcFeO3", "space_group": "R-3c", "share_of_atoms": 0.5, "formation_energy_eV_per_atom": -2.849, "structure_is_by_analogy": true}, {"formula": "YFeO3", "space_group": "Pnma", "share_of_atoms": 0.5, "formation_energy_eV_per_atom": -2.871, "structure_is_from": "the Materials Project"}], "energy_above_that_mixture_meV_per_atom": 47}, "structure": {"cell": {"a": 7.857, "b": 7.821, "c": 5.554, "beta": 134.84}, "sites": [["Y", "2a", 0, 0, 0], ["Fe", "4b", 0.0216, 0.2504, 0.5449], ["Ac", "2a", 0.5194, 0, 0.0468], ["O", "2a", 0.0212, 0, 0.4319], ["O", "2a", 0.5653, 0, 0.6561], ["O", "4b", 0.2553, 0.1932, 0.0528], ["O", "4b", 0.2876, 0.2935, 0.5758]], "relaxed_in": "r²SCAN+U (U = 2.5 eV on Fe)", "before_relaxation": {"source": "a calculated one from the Alexandria database", "space_group": "Cm", "cell": {"a": 7.922, "b": 7.923, "c": 5.611, "beta": 134.8}, "sites": [["Y", "2a", 0, 0, 0], ["Fe", "4b", 0.0217, 0.2505, 0.546], ["Ac", "2a", 0.5194, 0, 0.0507], ["O", "2a", 0.0245, 0, 0.4325], ["O", "2a", 0.5649, 0, 0.6653], ["O", "4b", 0.2564, 0.1903, 0.0545], ["O", "4b", 0.2865, 0.2985, 0.5746]]}}, "notes_on_the_results": {"notes": ["Through its 6 O, Y shares edges with 4 Fe and 5 Ac, and corners with 4 Fe and 1 Ac. Through its 6 O, Fe shares faces with 3 Ac, edges with 2 Y and 1 Ac, and corners with 2 Y and 6 Fe (Fe–O–Fe 145 to 159°). Through its 11 O, Ac shares faces with 6 Fe, edges with 5 Y and 2 Fe, and corners with 1 Y and 10 Ac.", "Occupations of the d shells' natural orbitals, out of 1 for each spin, with U = 2.5 eV on Fe: Fe, majority 1.00 × 3, 0.99 × 2 and minority 0.28 × 2, 0.10, 0.09 × 2.", "The least direct gap lies at the zone-boundary point k = (0.5, 0.5, −0.5). Here k is in the reciprocal axes of the conventional cell."]}, "run_times": {"relaxation_and_ground_state": ["The learned potential PET-OMat, first guess at the structure, which DFT may not use (10 atoms): 10 s on 4 vCPUs (AMD EPYC).", "r²SCAN+U single point, 11 runs: from 14 s (10 atoms, 4×4×4 k-mesh, light settings) to 4.7 min (10 atoms, 4×4×4 k-mesh, spin-polarised) on 4 vCPUs (Intel Xeon), summing to 12 min.", "r²SCAN+U single point, 3 runs (spin-polarised): from 31 s (20 atoms, 32 k-points, light settings) to 59 s (10 atoms, 300 k-points) on 16 vCPUs (Intel Xeon), summing to 2.2 min.", "r²SCAN+U relaxation, 2 runs (10 atoms, 4×4×4 k-mesh, spin-polarised, 7 steps): 86 s to 1.7 min each on 16 vCPUs (Intel Xeon).", "r²SCAN+U single point with band energies, 3 runs (10 atoms, 300 k-points, spin-polarised): from 58 s (bands at 62 k-points) to 1.9 min (bands at 254 k-points) on 16 vCPUs (Intel Xeon), summing to 4.2 min.", "r²SCAN+U single point with band energies (10 atoms, 48 k-points, bands at 19 k-points, spin-polarised): 89 s on 4 vCPUs (Intel Xeon).", "r²SCAN+U+SOC single point with band energies (10 atoms, 48 k-points, bands at 19 k-points): 85 s on 16 vCPUs (Intel Xeon).", "Together these used 3.9 vCPU-hours."]}}